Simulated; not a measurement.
{"formula": "Sr2Pt4ZnIn3", "space_group": "P-4m2", "property": "relaxed structure and formation energy", "method": {"name": "r²SCAN", "program": "our DFT code", "known_error": "On alloys and other crystals with few anions or none in our tests, it missed measured formation enthalpies by 0.05 eV per atom and volumes by 1.5% on average. Its competing phases and elements may have used any of our builds. Put on one zero, their energies agreed within 0.13 meV per atom in nine of ten, but about one magnetic run in fifty ended in another state."}, "notes": ["A learned potential took the relaxation's first steps, and DFT finished it. No distortion of lower symmetry was looked for, except any that an order of spins or orbitals brings, so the crystal may be unstable against one.", "The values with spin–orbit coupling rest on a further run, with no atom moved. All the others leave it out. In our tests on six compounds, our DFT code and VASP differed by 0.01 eV per atom on average in the coupling's effect on the formation energy.", "The hull is built from a list of measured and predicted phases of these elements, in the same method. Most of those were relaxed by a learned potential and then loosely by DFT, which in a few left the potential's cell as it was.", "In our tests the cohesive energies of 22 transition metals missed by 0.4 eV per atom on average, and a compound carries its elements' errors in proportion.", "The states at the Fermi level are averaged over about 0.1 eV.", "A label such as Pt1 counts that element's sites, in the structure's order.", "The formation energy is relative to fcc Sr (ferromagnetic in r²SCAN, unlike the real metal; the moments lower that metal by about 8 meV per Sr atom), fcc Pt, hcp Zn and tetragonal In.", "Our list of phases has no other structure of this formula, so none was compared."], "structure": {"cell": {"a": 4.685, "c": 10.314}, "sites": [["Sr", "2g", 0, 0.5, 0.244], ["Pt", "1a", 0, 0, 0], ["Pt", "1b", 0.5, 0.5, 0], ["Pt", "2g", 0, 0.5, 0.6185], ["Zn", "1c", 0.5, 0.5, 0.5], ["In", "1d", 0, 0, 0.5], ["In", "2g", 0, 0.5, 0.8739]], "relaxed_in": "r²SCAN", "before_relaxation": {"source": "a calculated one from the Alexandria database", "space_group": "P-4m2", "cell": {"a": 4.673, "c": 10.627}, "sites": [["Sr", "2g", 0, 0.5, 0.2435], ["Pt", "1a", 0, 0, 0], ["Pt", "1b", 0.5, 0.5, 0], ["Pt", "2g", 0, 0.5, 0.623], ["Zn", "1c", 0.5, 0.5, 0.5], ["In", "1d", 0, 0, 0.5], ["In", "2g", 0, 0.5, 0.8727]]}}, "values": {"formation_energy_eV_per_atom": -0.757, "energy_above_hull_meV_per_atom": 62, "cohesive_energy_eV_per_atom": 4.26, "band_gap_eV": 0.0, "states_at_fermi_level_per_eV_per_atom": 0.42, "unenhanced_sommerfeld_coefficient_mJ_per_K2_per_mol_of_atoms": 1.0, "density_g_per_cm3": 10.01, "volume_Å3_per_atom": 22.64, "magnetic_order": "none", "formation_energy_with_spin_orbit_eV_per_atom": -0.721, "band_gap_with_spin_orbit_eV": 0.0, "states_at_fermi_level_with_spin_orbit_per_eV_per_atom": 0.43, "dimensions_of_bonding": 3, "is_polar": false, "nearest_neighbours_Å": {"Pt–In": 2.63, "Pt–Zn": 2.64, "Sr–Pt": 3.44}, "neighbours": {"Sr": "8 Pt (4 at 3.44 and 4 at 3.60 Å), 6 In at 3.53 Å and 2 Zn at 3.53 Å", "Pt1 and Pt2": "4 In at 2.68 Å, 4 Pt at 3.31 Å and 4 Sr at 3.44 Å", "Pt3": "3 In (1 at 2.63 and 2 at 2.64 Å), 2 Zn at 2.64 Å and 4 Sr at 3.60 Å", "Zn": "4 Pt at 2.64 Å, 4 In at 3.31 Å and 4 Sr at 3.53 Å", "In1": "4 Pt at 2.64 Å, 4 Zn at 3.31 Å and 4 Sr at 3.53 Å", "In2": "5 Pt (1 at 2.63 and 4 at 2.68 Å) and 4 Sr at 3.53 Å"}, "lowest_mixture_of_other_formulas": [{"formula": "Sr2Pt3In4", "space_group": "P-62m", "share_of_atoms": 0.45, "formation_energy_eV_per_atom": -0.817, "structure_is_from": "the Materials Project"}, {"formula": "SrPt3Zn2", "space_group": "P6/mmm", "share_of_atoms": 0.3, "formation_energy_eV_per_atom": -0.828, "structure_is_from": "Alexandria"}, {"formula": "SrPt2In2", "space_group": "P2_1/m", "share_of_atoms": 0.25, "formation_energy_eV_per_atom": -0.813, "structure_is_from": "Alexandria"}], "energy_above_that_mixture_meV_per_atom": 62}, "notes_on_the_results": {"notes": ["No lower state came from starting with parallel or opposed spins."]}, "run_times": {"relaxation_and_ground_state": ["The learned potential PET-MAD, first guess at the structure, which DFT may not use (10 atoms): 24 s on 4 vCPUs (AMD EPYC).", "Our DFT code, r²SCAN single point, 11 runs: from 14 s (10 atoms, 144 k-points, light settings) to 66 s (20 atoms, 72 k-points, spin-polarised, light settings) on 4 vCPUs (Intel Xeon), summing to 6.5 min.", "Our DFT code, r²SCAN single point (20 atoms, 72 k-points, spin-polarised, light settings): 22 s on 16 vCPUs (Intel Xeon).", "Our DFT code, r²SCAN relaxation (10 atoms, 192 k-points, 6 steps): 21 s on 16 vCPUs (Intel Xeon).", "Our DFT code, r²SCAN single point with band energies (10 atoms, 196 k-points, bands at 121 k-points): 27 s on 16 vCPUs (Intel Xeon).", "Our DFT code, r²SCAN single point with density of states (10 atoms, 72 k-points, 576-point k-mesh for the density of states): 37 s on 4 vCPUs (Intel Xeon).", "Our DFT code, r²SCAN+SOC single point with density of states (10 atoms, 72 k-points, 576-point k-mesh for the density of states): 20 s on 16 vCPUs (AMD EPYC).", "Together these used 54 vCPU-minutes."]}}